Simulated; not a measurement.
{"formula": "Sr2CrPd3As4", "space_group": "P-4m2", "property": "electric field gradients and quadrupole couplings", "method": {"name": "r²SCAN", "program": "dft", "known_error": "In our tests on 74 crystals, none a known magnet or with a U, 83 quadrupole couplings lay typically 10% from the measured ones, but small ones can be far off, and in four salts with nearly degenerate d orbitals Fe's Mössbauer splittings were mostly 1.6 to 3 times too large."}, "notes": ["The gradients are for atoms at rest. Vzz is the tensor's principal value of largest size. A coupling is the size of eQVzz/h, for the isotope's tabulated quadrupole moment Q (Stone, IAEA, INDC(NDS)-0833, 2021). A site's number counts its element's sites in the structure's order.", "The gradients are those of the magnetic state, whose order, uneven filling of the orbitals or slight distortion can give a site a gradient or an asymmetry that the structure's symmetry forbids. Where it makes a site's atoms differ, the largest is given. An NQR line leaves out the hyperfine field of that order, which would split it.", "The remaining notes are on the crystal's structure and ground state.", "r²SCAN puts the magnetic metals Cr, Fe and Co too low in energy beside many of their compounds, so one that has been made can seem unstable, most of all where that element is among its competing phases.", "r²SCAN can give a metal moments that are too large, or that the real one lacks, and can choose the wrong order."], "caution": "Some of these results are doubtful; see the notes after them.", "values": {"sites": {"Sr": {"Vzz_1e21_V_per_m2": 0.74, "asymmetry": 0.16, "isotope": "87Sr", "quadrupole_coupling_size_MHz": 5.44, "highest_NQR_line_MHz": 0.904}, "Cr": {"Vzz_1e21_V_per_m2": 0.09, "asymmetry": 0.0, "isotope": "53Cr", "quadrupole_coupling_size_MHz": 0.322, "highest_NQR_line_MHz": 0.161}, "Pd1": {"Vzz_1e21_V_per_m2": null}, "Pd2": {"Vzz_1e21_V_per_m2": null}, "As1": {"Vzz_1e21_V_per_m2": -13.2, "asymmetry": 0.0, "Vzz_axis": "along c", "isotope": "75As", "quadrupole_coupling_size_MHz": 99.3, "highest_NQR_line_MHz": 49.7}, "As2": {"Vzz_1e21_V_per_m2": -14.4, "asymmetry": 0.0, "Vzz_axis": "along c", "isotope": "75As", "quadrupole_coupling_size_MHz": 108, "highest_NQR_line_MHz": 54.0}, "As3": {"Vzz_1e21_V_per_m2": -7.44, "asymmetry": 0.28, "Vzz_axis": "at right angles to c", "isotope": "75As", "quadrupole_coupling_size_MHz": 56.0, "highest_NQR_line_MHz": 28.3}}}, "structure": {"cell": {"a": 4.402, "c": 10.388}, "sites": [["Sr", "2g", 0, 0.5, 0.2566], ["Cr", "1a", 0, 0, 0], ["Pd", "1b", 0.5, 0.5, 0], ["Pd", "2g", 0, 0.5, 0.6202], ["As", "1c", 0.5, 0.5, 0.5], ["As", "1d", 0, 0, 0.5], ["As", "2g", 0, 0.5, 0.8668]], "relaxed_in": "r²SCAN", "starting_structure": "a calculated one from the Alexandria database"}, "ground_state": {"method": "r²SCAN", "program": "dft", "energy_above_hull_meV_per_atom": 47, "magnetic_order": "antiferromagnetic"}, "notes_on_the_results": {"notes": ["In 10²¹ V/m², Vzz comes out as +1.97 (asymmetry 0.00) at Pd1 and −3.56 (asymmetry 0.07) at Pd2. That isn't given as a value, since it's what is left of large parts that cancel, on which our codes have disagreed.", "By Löwdin's projections, As1's p orbital along the axis of Vzz holds 1.31 electrons, and the two across it 1.09 each on average; As2's p orbital along the axis of Vzz holds 1.32 electrons, and the two across it 1.09 each on average; As3's p orbital along the axis of Vzz holds 1.35 electrons, and the two across it 1.26 each on average. These counts move charge from anions to cations, so they compare only between sites with like neighbours, and to about 0.03 electron. In our tests such counts followed large changes of a gradient, but not always those of about 10%.", "At Sr and Cr, a coarser mesh of k-points may change the gradient by up to a quarter, or by 0.04 × 10²¹ V/m² where it is small."]}, "run_times": {"this_property": ["r²SCAN single point with electric field gradients, 2 runs (20 atoms, spin-polarised): 41 s (256 k-points) and 79 s (484 k-points) on 16 vCPUs (AMD EPYC).", "r²SCAN single point (20 atoms, 256 k-points, spin-polarised): 64 s on 16 vCPUs (AMD EPYC).", "Together these used 49 vCPU-minutes."]}}